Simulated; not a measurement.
{"formula": "GdAl3", "space_group": "R-3m", "property": "Mössbauer parameters", "of": {"nucleus": "155Gd"}, "method": {"name": "r²SCAN", "program": "dft", "known_error": "In our tests its isomer shifts missed 17 measured ones by 0.02 mm/s on average, of a range of 0.7."}, "notes": ["The parameters are for atoms at rest. Velocities are for the γ ray of 86.5 keV. The coupling is eQVzz, for the ground level's tabulated quadrupole moment Q of +1270 mb (Stone, IAEA, INDC(NDS)-0833, 2021). A site's number counts its element's sites in the structure's order.", "The isomer shift is against a source in SmPd₃, from the density at the nucleus by a straight line that is fitted to the measured shifts of 17 sites. Thirteen of those sites are in closely related silicides, and none is in an oxide. In our tests on three metals, Vzz was 0.4 to 1.6 times the measured one.", "Spin–orbit coupling is left out, which can move the gradients at and beside Gd. In our tests it moved some heavy elements' by next to nothing, and Bi's in Bi₂Se₃ by over half.", "The gradients are those of the magnetic state, whose order, uneven filling of the orbitals or slight distortion can give a site a gradient or an asymmetry that the structure's symmetry forbids.", "The remaining notes are on the crystal's structure and ground state.", "r²SCAN can choose the wrong magnetic order in a metal."], "caution": "The crystal's structure or ground state is in some doubt; see the notes after the results.", "structure": {"cell": {"a": 6.22, "c": 21.08}, "sites": [["Gd", "3a", 0, 0, 0], ["Gd", "6c", 0, 0, 0.2173], ["Al", "9e", 0.5, 0, 0], ["Al", "18h", 0.1451, 0.8549, 0.5566]], "relaxed_in": "r²SCAN", "starting_structure": "a calculated one from the Open Quantum Materials Database"}, "values": {"sites": {"Gd1": {"isomer_shift_mm_per_s": 0.49, "quadrupole_coupling_mm_per_s": 2.06, "Vzz_1e21_V_per_m2": 4.68, "asymmetry": 0.04, "Vzz_axis": "along c"}, "Gd2": {"isomer_shift_mm_per_s": 0.49, "quadrupole_coupling_mm_per_s": 0.36, "Vzz_1e21_V_per_m2": 0.81, "asymmetry": 0.16, "Vzz_axis": "at 34° to its shortest bond (to Al)"}}, "mean_isomer_shift_mm_per_s": 0.49}, "ground_state": {"method": "r²SCAN", "program": "dft", "energy_above_hull_meV_per_atom": 11, "magnetic_order": "antiferromagnetic"}, "notes_on_the_results": {"notes": ["At Gd2, a coarser mesh of k-points changes the quadrupole coupling by 0.02 mm/s.", "No hyperfine field is given, since in our tests at Eu and Gd its contact part was 3 to 8 times the whole measured field.", "The remaining notes are on the crystal's structure and ground state.", "The crystal lies 11 meV per atom above another structure of this formula, one from the Materials Project in space group P6_3/mmc."]}, "run_times": {"this_property": ["r²SCAN single point with electric field gradients, 2 runs (24 atoms, spin-polarised): 42 s (200 k-points) and 65 s (400 k-points) on 16 vCPUs (AMD EPYC)."]}}